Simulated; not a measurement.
{"formula": "LaMgPt", "space_group": "P-62m", "property": "surface energy and work function", "of": {"face": "(1 1 -2 0)", "terminations": ["half a plane of Mg, with 2 Mg at 1.14 Å beneath it as cut", "half a plane of Mg, with 2 La at 0.20 Å beneath it as cut"]}, "method": {"name": "r²SCAN on a slab", "program": "dft", "known_error": "In our r²SCAN tests, work functions were 0.2 eV too low on average and up to 0.7 (37 faces of 16 crystals), and five elements' mean surface energies within 21% of measurement; compounds' are untested."}, "notes": ["The surface stress is rough: in our test on one face of a metal, it went from 0.8 to 1.9 N/m with the mesh and the thickness.", "The cut leaves half of one plane on each side, and a face that ends in a whole plane can have very different values.", "The cut breaks 19.9 La–Mg (3.40 to 3.46 Å), 9.0 La–Pt (3.11 to 3.19 Å), 7.2 La–La (3.98 Å), 7.2 Mg–Pt (2.75 to 3.01 Å) and 1.8 Mg–Mg (3.10 Å) bonds per nm², for the two new faces together.", "The slab's two sides differ, so its energy and stress are their means, and any pair of numbers is in the order of the terminations.", "The slab is bare and stoichiometric. A learned potential (PET-OMat) chose its cut and starting positions, from which r²SCAN relaxed it, with its middle held. A reconstruction may have been missed, and no other thickness was tried.", "The values leave out spin–orbit coupling."], "caution": "Some of these results are doubtful; see the notes after them.", "structure": {"cell": {"a": 7.653, "c": 4.175}, "sites": [["La", "3f", 0.4162, 0, 0], ["Mg", "3g", 0.7664, 0, 0.5], ["Pt", "1a", 0, 0, 0], ["Pt", "2d", "1/3", "2/3", 0.5]], "relaxed_in": "r²SCAN", "starting_structure": "a calculated one from the Open Quantum Materials Database", "slab": {"atoms": 54, "thickness_A": 11.5, "surface_cell": {"a": 4.17, "b": 26.51, "gamma": 90.0}}}, "values": {"mean_surface_energy_J_per_m2": 0.98, "work_function_eV": [3.32, 2.61], "mean_tensile_surface_stress_averaged_over_directions_N_per_m": 1.3, "outer_atoms_move_out_from_slab_middle_A": [{"Mg": 0.2}, {"Mg": -0.09}]}, "ground_state": {"method": "r²SCAN", "program": "dft", "energy_above_hull_meV_per_atom": 0, "magnetic_order": "none"}, "notes_on_the_results": {"notes": ["Relaxing moves Mg atoms by up to 1.7 Å, so the values are of a face that has rearranged, and may no longer end as it was cut.", "Another cut of this face gives 0.92 J/m², as the mean of its two sides."]}, "run_times": {"this_property": ["The learned potential PET-OMat, first guess at the structure, which DFT may not use (9 atoms): 7 s on 4 vCPUs (AMD EPYC).", "The learned potential PET-OMat, screening and relaxations of candidate slabs, 3 runs (at most 112 atoms): from 24 s (1 face) to 2.4 min (10 faces) on 16 vCPUs (AMD EPYC), summing to 3.4 min.", "r²SCAN relaxation in a fixed cell, 4 runs (cell with vacuum): from 27 s (27 atoms, 25 k-points, 4 steps) to 10 min (54 atoms, 18 k-points, 10 steps) on 16 vCPUs (Intel Xeon), summing to 13 min.", "r²SCAN single point, 5 runs: from 42 s (27 atoms, 64 k-points, cell with vacuum) to 6.6 min (54 atoms, 39 k-points, cell with vacuum) on 16 vCPUs (Intel Xeon), summing to 12 min.", "r²SCAN single point, 3 runs (9 atoms): from 42 s (1,024 k-points) to 2.3 min (1,040 k-points) on 4 vCPUs (Intel Xeon), summing to 5.2 min.", "Together these used 7.7 vCPU-hours.", "These runs were for 4 cuts of its faces together."]}}